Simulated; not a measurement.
{"material": "amorphous La₀.₆Ga₀.₄O₁.₅ on 4H-SiC", "family": "amorphous insulators on GaN and silicon carbide", "design": {"channel": "4H-SiC", "host": "La", "guest": "Ga", "share": 0.4, "nitrogen": 0}, "what": "one cell of amorphous La₀.₆Ga₀.₄O₁.₅", "formula": "Ga16La24O60", "method": "Quenched from the melt with the learned potential PET-MAD, which also gave the vibrations, and relaxed with its cell in r²SCAN (our DFT code). The gap with vibrations is from one snapshot, so its difference from the gap at rest is noisy. A gap is at Γ. It passes over one filled level for every 20 anions, and up to as many empty ones that are spread over fewer than ten atoms. The optical permittivity is from r²SCAN in VASP.", "check_against_measurements": {"summary": "Barriers for holes were compared with 18 photoemission values from three groups, mostly of simple oxides on GaN. A change of insulator within one group's values was 0.63 eV off, against 1.03 eV for predicting no change, but among the metal oxides alone it was hardly better than predicting no change. Barriers for electrons failed the same check (1.6 eV off, no better than no change), and oxynitrides, the interface's own dipole and the other properties are unchecked.", "properties": {"barrier for holes": {"bar": "missed, with an error in a change of 0.63 eV, where 0.5 was allowed and predicting no change gives 1.03", "least_change_taken_as_resolved": "0.65 eV"}}, "failed": {"barrier for electrons": "an error in a change of 1.63 eV, against a bar of 0.50 and 1.60 for predicting no change"}}, "known_limit": "Against 12 measured cases on GaN and SiC, ten of this method's conduction edges were within about 0.8 eV, as often high as low. MgO's was about 3 eV too low, and that of an oxide of Al and Ti 1.5 eV too high. So a change in the barrier for electrons between insulators was no better than predicting none.", "caveats": ["By our own rule, a cell is partly crystallised if its cations' strongest Bragg peak is over half a perfect crystal's. Glassy ones have 0.15 to 0.4 of it, and some lie between.", "The hybrid's gaps of these glasses can miss those of real films by about 2 eV either way. Silica's is 9.9 eV against a measured 8.9 (Afanas'ev and Stesmans, 2000), and MgO's barriers on GaN are 2.3 eV for holes and 0.1 for electrons, against a measured 1.2 and 2.8 (Supardan and colleagues, 2019)."], "quench_ps": 14.1, "partly_crystallised": false, "density_g_cm3": 5.564, "optical_permittivity_zz": 3.756, "gap_ev": {"r2scan": 3.613, "hse06": 4.618, "dielectric_dependent_pbe0": 5.498, "dielectric_dependent_pbe0_with_vibrations": 5.373}, "cations": {"Ga": {"anions_around": 4.062, "median_bond_angstrom": 1.853}, "La": {"anions_around": 6.375, "median_bond_angstrom": 2.478}}, "largest_force_left_ev_angstrom": 0.039, "structure_from_learned_potential": {"lattice_angstrom": [[11.693, 0.0, 0.0], [0.0, 11.693, 0.0], [0.0, 0.0, 11.693]], "sites_fractional": [["O", 0.2466, 0.2865, 0.3813], ["Ga", 0.975, 0.1305, 0.9665], ["La", 0.1488, 0.1863, 0.2377], ["Ga", 0.4258, 0.4687, 0.9366], ["O", 0.8044, 0.6049, 0.2429], ["O", 0.0331, 0.8376, 0.2308], ["O", 0.8691, 0.9136, 0.7758], ["Ga", 0.8849, 0.3484, 0.0661], ["Ga", 0.7305, 0.6032, 0.8489], ["La", 0.9519, 0.3779, 0.7423], ["O", 0.7636, 0.3643, 0.6836], ["O", 0.3046, 0.4954, 0.5493], ["Ga", 0.9425, 0.57, 0.9593], ["La", 0.2494, 0.9351, 0.7032], ["O", 0.5235, 0.2855, 0.68], ["O", 0.8786, 0.5765, 0.807], ["O", 0.9822, 0.7217, 0.9893], ["O", 0.353, 0.0897, 0.6034], ["La", 0.6208, 0.461, 0.6086], ["O", 0.8989, 0.7714, 0.5957], ["La", 0.4586, 0.1596, 0.124], ["Ga", 0.6769, 0.0548, 0.3546], ["O", 0.0539, 0.6824, 0.4297], ["O", 0.3012, 0.7326, 0.667], ["O", 0.385, 0.602, 0.8654], ["La", 0.6648, 0.278, 0.8442], ["O", 0.6242, 0.4765, 0.3774], ["La", 0.3135, 0.2536, 0.7187], ["O", 0.0099, 0.0845, 0.3458], ["Ga", 0.7383, 0.6827, 0.1187], ["O", 0.768, 0.1812, 0.4012], ["O", 0.0125, 0.2517, 0.0662], ["La", 0.0114, 0.6209, 0.2356], ["O", 0.9547, 0.2895, 0.5095], ["O", 0.8019, 0.9553, 0.3556], ["O", 0.3034, 0.3912, 0.8684], ["O", 0.838, 0.3465, 0.9173], ["Ga", 0.3236, 0.6144, 0.1697], ["O", 0.3426, 0.7691, 0.161], ["O", 0.596, 0.0326, 0.217], ["O", 0.973, 0.4802, 0.0837], ["La", 0.2851, 0.7005, 0.4744], ["La", 0.7114, 0.9453, 0.9267], ["O", 0.1727, 0.6113, 0.1173], ["La", 0.5292, 0.8327, 0.189], ["O", 0.6478, 0.7536, 0.3652], ["Ga", 0.4508, 0.9695, 0.9177], ["O", 0.4429, 0.931, 0.7643], ["O", 0.538, 0.8506, 0.9739], ["Ga", 0.5686, 0.7854, 0.495], ["O", 0.7084, 0.755, 0.8007], ["O", 0.0394, 0.5569, 0.6324], ["La", 0.4927, 0.7263, 0.7678], ["O", 0.5389, 0.3658, 0.9752], ["O", 0.77, 0.5831, 0.0014], ["O", 0.5485, 0.0954, 0.9294], ["O", 0.5419, 0.6551, 0.5798], ["O", 0.4334, 0.8334, 0.4274], ["O", 0.331, 0.9845, 0.0166], ["Ga", 0.9441, 0.6305, 0.5341], ["O", 0.308, 0.078, 0.243], ["O", 0.9299, 0.04, 0.5775], ["O", 0.7291, 0.0965, 0.7549], ["O", 0.3314, 0.5674, 0.32], ["O", 0.2586, 0.2259, 0.0621], ["La", 0.2303, 0.5443, 0.7389], ["La", 0.1738, 0.4183, 0.0271], ["La", 0.3544, 0.0184, 0.4187], ["La", 0.8267, 0.3733, 0.3637], ["O", 0.6454, 0.8803, 0.6006], ["Ga", 0.7734, 0.8292, 0.6726], ["La", 0.8878, 0.9651, 0.1849], ["O", 0.5866, 0.6483, 0.1488], ["Ga", 0.8817, 0.0664, 0.7247], ["O", 0.0804, 0.5126, 0.8777], ["Ga", 0.2253, 0.0968, 0.9762], ["O", 0.1493, 0.3495, 0.6779], ["O", 0.9746, 0.1581, 0.8116], ["Ga", 0.7085, 0.613, 0.3708], ["La", 0.603, 0.4479, 0.1484], ["O", 0.8107, 0.5606, 0.4865], ["La", 0.4079, 0.4026, 0.3875], ["O", 0.7735, 0.3396, 0.1724], ["O", 0.1599, 0.8327, 0.8562], ["O", 0.494, 0.3086, 0.2388], ["O", 0.2406, 0.1041, 0.8229], ["O", 0.6067, 0.5304, 0.7948], ["O", 0.01, 0.4362, 0.3201], ["La", 0.558, 0.0742, 0.6432], ["O", 0.7519, 0.8362, 0.1023], ["O", 0.841, 0.0653, 0.0141], ["O", 0.196, 0.8991, 0.5015], ["La", 0.1203, 0.4041, 0.4851], ["La", 0.1709, 0.8252, 0.0582], ["Ga", 0.9124, 0.1447, 0.4609], ["O", 0.0885, 0.0338, 0.0326], ["La", 0.0059, 0.8906, 0.4393], ["O", 0.3781, 0.4898, 0.0898], ["O", 0.5527, 0.0629, 0.4521], ["La", 0.0007, 0.7505, 0.7951]]}, "structure_after_r2scan": {"lattice_angstrom": [[11.628, -0.146, -0.019], [-0.146, 11.75, -0.095], [-0.019, -0.095, 11.819]], "sites_fractional": [["O", 0.2397, 0.2995, 0.3659], ["Ga", 0.9773, 0.1309, 0.9669], ["La", 0.1511, 0.18, 0.2332], ["Ga", 0.4271, 0.4717, 0.9391], ["O", 0.8057, 0.6165, 0.2425], ["O", 0.0355, 0.8384, 0.2283], ["O", 0.8686, 0.9172, 0.7743], ["Ga", 0.8852, 0.3469, 0.0669], ["Ga", 0.7327, 0.6006, 0.849], ["La", 0.9509, 0.3758, 0.7419], ["O", 0.7612, 0.3696, 0.6839], ["O", 0.305, 0.4958, 0.546], ["Ga", 0.9465, 0.5656, 0.9588], ["La", 0.2539, 0.9312, 0.7049], ["O", 0.5209, 0.2821, 0.683], ["O", 0.8811, 0.5736, 0.8077], ["O", 0.9866, 0.7185, 0.9888], ["O", 0.3542, 0.087, 0.601], ["La", 0.6177, 0.4623, 0.6098], ["O", 0.8981, 0.7704, 0.5973], ["La", 0.4606, 0.1562, 0.1284], ["Ga", 0.6783, 0.047, 0.3536], ["O", 0.05, 0.6873, 0.43], ["O", 0.3015, 0.7288, 0.6734], ["O", 0.386, 0.6033, 0.8704], ["La", 0.6604, 0.2814, 0.8436], ["O", 0.6232, 0.4793, 0.3711], ["La", 0.3127, 0.2514, 0.7171], ["O", 0.0123, 0.0852, 0.3492], ["Ga", 0.7431, 0.6841, 0.1141], ["O", 0.7694, 0.1757, 0.3974], ["O", 0.0142, 0.253, 0.0672], ["La", 0.0135, 0.6203, 0.2374], ["O", 0.9497, 0.2896, 0.5123], ["O", 0.8029, 0.9497, 0.3522], ["O", 0.3051, 0.3904, 0.8684], ["O", 0.8384, 0.344, 0.919], ["Ga", 0.321, 0.6195, 0.1671], ["O", 0.3443, 0.7732, 0.1565], ["O", 0.5956, 0.0279, 0.2173], ["O", 0.974, 0.48, 0.0844], ["La", 0.2733, 0.6976, 0.4814], ["La", 0.7131, 0.9498, 0.9239], ["O", 0.1715, 0.612, 0.1122], ["La", 0.5339, 0.8305, 0.1804], ["O", 0.6382, 0.7505, 0.3663], ["Ga", 0.4536, 0.9726, 0.9177], ["O", 0.4486, 0.9327, 0.7656], ["O", 0.5385, 0.8533, 0.9706], ["Ga", 0.5664, 0.7818, 0.4993], ["O", 0.7139, 0.7522, 0.802], ["O", 0.042, 0.558, 0.6284], ["La", 0.4947, 0.7259, 0.7714], ["O", 0.5396, 0.371, 0.9757], ["O", 0.7727, 0.5813, 1.0], ["O", 0.5533, 0.0983, 0.9358], ["O", 0.55, 0.6535, 0.587], ["O", 0.4261, 0.8278, 0.4467], ["O", 0.333, 0.9863, 0.0148], ["Ga", 0.9437, 0.6303, 0.5347], ["O", 0.3102, 0.0757, 0.2464], ["O", 0.9267, 0.0419, 0.5769], ["O", 0.7294, 0.0999, 0.7552], ["O", 0.3181, 0.5785, 0.3174], ["O", 0.2625, 0.2245, 0.0618], ["La", 0.2303, 0.5411, 0.7405], ["La", 0.1754, 0.4156, 0.0261], ["La", 0.3533, 0.0088, 0.4195], ["La", 0.8205, 0.372, 0.368], ["O", 0.6463, 0.8789, 0.6037], ["Ga", 0.7727, 0.8268, 0.6731], ["La", 0.8912, 0.9626, 0.1834], ["O", 0.5898, 0.6479, 0.1415], ["Ga", 0.8816, 0.0685, 0.7237], ["O", 0.0796, 0.503, 0.8777], ["Ga", 0.2281, 0.0959, 0.9744], ["O", 0.1502, 0.3495, 0.676], ["O", 0.9765, 0.1594, 0.814], ["Ga", 0.7088, 0.6165, 0.3695], ["La", 0.6075, 0.449, 0.1467], ["O", 0.8072, 0.5628, 0.4853], ["La", 0.4031, 0.4165, 0.3744], ["O", 0.7755, 0.3411, 0.1746], ["O", 0.1569, 0.8364, 0.8552], ["O", 0.4924, 0.3121, 0.2359], ["O", 0.2459, 0.1027, 0.8232], ["O", 0.6048, 0.529, 0.7958], ["O", 0.9991, 0.4454, 0.3307], ["La", 0.5596, 0.0722, 0.6401], ["O", 0.7542, 0.8369, 0.0954], ["O", 0.8439, 0.0645, 0.0174], ["O", 0.1906, 0.8966, 0.508], ["La", 0.1179, 0.4022, 0.4848], ["La", 0.1698, 0.8251, 0.0562], ["Ga", 0.9126, 0.144, 0.4608], ["O", 0.0896, 0.0348, 0.0318], ["La", 0.0018, 0.8911, 0.4408], ["O", 0.3779, 0.4935, 0.092], ["O", 0.5547, 0.0515, 0.4511], ["La", 0.9943, 0.7538, 0.7982]]}, "run_times": ["r²SCAN and HSE06 on the channel's crystal in our DFT code (8 atoms): 8 s on 16 vCPUs (Intel Xeon).", "melt, quench and vibrations of the glass with PET-MAD, 6 runs (100 atoms): 925 to 2,149 s each on 4 vCPUs (AMD EPYC, Intel Xeon).", "r²SCAN relaxation of the glass in our DFT code, 6 runs (100 atoms): 144 to 600 s each on 16 vCPUs (AMD EPYC).", "levels of the glass in our DFT code, once with HSE06 and twice with dielectric-dependent PBE0, 6 runs (100 atoms): 343 to 1,923 s each on 16 vCPUs (AMD EPYC, Intel Xeon).", "melt and quench of the insulator on the channel with PET-MAD, 10 runs (275 atoms): 836 to 1,544 s each on 16 vCPUs (AMD EPYC, Intel Xeon).", "r²SCAN relaxation of the stack in our DFT code, 10 runs (371 atoms): 251 to 523 s each on 16 vCPUs (AMD EPYC, Intel Xeon)."]}